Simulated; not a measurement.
{"material": "amorphous As₃₈Si₂₉Se₃₃", "family": "selector and phase-change alloys", "design": {"base": "As", "second": "Se", "second_percent": 33, "third": "Si", "third_percent": 29, "fourth": null, "fourth_percent": 0}, "nominal_atomic_percent": {"As": 38.0, "Se": 33.0, "Si": 29.0}, "method": "One cell of this glass, which learned potentials quenched from the melt and DFT then relaxed. One cell's values scatter about the glass's. The melts were cooled under a load, which was chosen to bring six trial glasses near their measured densities. So fast a quench leaves more disorder than a real glass has, and the composition may really crystallise or unmix. VASP then calculated the cells in r²SCAN+rVV10 at one k-point, without spin. A cell counts as relaxed if no force is over 0.15 eV/Å. A learned potential proposes how the ions follow a strain or a field, and directions in which it slides are pinned. That can leave one cell's modulus a fifth too high. The moduli are Voigt's averages, an upper bound. Neighbours are counted within 0.4 Å of the sum of their covalent radii but not across four-membered rings, and their means are over the atoms. The mean bond length averages each kind of bond's median. The formation energy is from the elements' crystals and molecules, whose runs had their own cutoff and k-meshes, with no correction. The electrons' responses are plain r²SCAN's. The spectrum is of independent electrons on a finer mesh, with the empty bands raised by HSE06's shift. Tauc's line is fitted where α is 100,000 to 400,000 per cm. The index is at 1550 nm, from that spectrum alone. The index leaves out the defects' absorption, below the Tauc gap or under 0.25 eV in r²SCAN. A nearly gapless cell's index can be a fifth from the others'.", "check_against_measurements": {"summary": "Against measurements on chalcogenide films and glasses, this method's mean error, and its root-mean-square error in a change, were: density 3% low and 4% (32 cases, and 1 with no value); Young's modulus 14% low and 20% (32 cases); index 7% high and 11% (18 cases); dielectric constant κ 4% high and 24% (8 cases, and 2 with no value); Tauc gap 22% low and 29% (27 cases). Over amorphous materials of all sorts, they were 1% high and 2% for 50 bond lengths, and 1% high and 13% for 53 coordination numbers. Between like materials the Tauc gap did no better than predicting no change. There were too few cases to judge dielectric constant κ. No formation energy or thermal conductivity was compared.", "properties": {"density": {"bar": "met", "least_change_taken_as_resolved": "10%"}, "Young's modulus": {"bar": "missed, with an error in a change of 20%, against a bar of 13% and 44% for predicting no change", "least_change_taken_as_resolved": "22%"}, "refractive index": {"bar": "missed, with an error in a change of 11%, against a bar of 3.5% and 22% for predicting no change", "least_change_taken_as_resolved": "13%"}, "mean bond length": {"bar": "missed, with an error in a change of 2.7% among films, against a bar of 2% and 22% for predicting no change", "least_change_taken_as_resolved": "4%"}, "mean coordination number": {"bar": "missed, with an error in a change of 13% (15% among films), against a bar of 10% and 69% for predicting no change", "least_change_taken_as_resolved": "17%"}}, "failed": {"Tauc gap, between like materials": "an error in a change of 29%, against a bar of 9% and 24% for predicting no change"}}, "atoms_in_the_cell": {"As": 38, "Se": 33, "Si": 29}, "density_g_per_cm3": 3.897, "youngs_modulus_gpa": 28.597, "mean_coordination": 2.96, "mean_bond_length_angstrom": 2.385, "formation_energy_ev_per_atom": -0.135, "refractive_index": 2.867, "tauc_gap_ev": 1.515, "bulk_modulus_gpa": 20.391, "shear_modulus_gpa": 11.292, "electronic_dielectric_constant": 8.064, "hse06_gap_between_levels_at_gamma_ev": 1.044, "failures": [], "structure_from_the_learned_potential": {"cubic_cell_side_angstrom": 13.888, "positions_angstrom": {"As": [[2.823, 10.528, 0.282], [0.396, 9.532, 11.595], [7.74, 7.277, 7.407], [8.101, 13.337, 6.522], [2.364, 8.862, 10.201], [6.98, 7.074, 5.094], [9.461, 4.453, 4.298], [5.021, 5.554, 5.204], [6.806, 11.042, 5.125], [1.822, 6.007, 3.076], [11.526, 13.06, 4.451], [2.331, 5.76, 7.917], [4.506, 9.278, 7.286], [5.578, 7.562, 8.588], [3.068, 6.709, 0.138], [2.072, 7.858, 6.66], [13.596, 1.159, 13.351], [8.295, 4.931, 7.919], [13.779, 13.153, 10.139], [5.545, 6.127, 0.548], [7.71, 3.595, 5.877], [8.404, 5.836, 2.422], [3.977, 7.755, 11.948], [8.686, 1.758, 7.337], [9.945, 12.207, 7.76], [0.973, 8.215, 2.333], [3.082, 11.236, 10.231], [2.11, 4.254, 5.946], [12.803, 7.963, 0.965], [5.281, 11.492, 11.388], [8.199, 3.341, 11.523], [5.831, 3.994, 11.076], [7.085, 10.261, 10.197], [13.596, 12.71, 12.576], [10.073, 2.762, 0.825], [11.735, 6.383, 2.527], [3.785, 12.74, 0.815], [0.151, 5.099, 4.658]], "Se": [[6.994, 0.708, 13.744], [6.668, 9.542, 0.24], [4.228, 1.66, 4.942], [11.718, 0.473, 9.523], [2.677, 3.275, 12.079], [13.465, 8.972, 4.187], [10.06, 9.894, 12.902], [9.687, 10.016, 6.743], [4.186, 12.764, 7.091], [7.986, 0.888, 3.274], [2.739, 1.971, 1.813], [13.205, 10.341, 7.873], [10.771, 5.793, 12.797], [11.841, 6.926, 6.804], [3.389, 0.035, 12.628], [1.905, 12.643, 4.134], [6.091, 0.433, 9.974], [0.331, 6.101, 11.49], [0.079, 4.382, 0.643], [0.544, 0.622, 6.768], [9.341, 13.336, 11.551], [13.487, 2.088, 3.196], [13.732, 3.414, 8.961], [8.596, 11.055, 3.495], [4.085, 8.896, 3.526], [11.549, 2.745, 6.244], [7.944, 7.046, 11.54], [10.805, 8.194, 9.85], [3.219, 2.137, 8.746], [5.491, 12.276, 3.536], [11.854, 12.772, 2.048], [9.78, 7.737, 2.905], [5.889, 3.735, 0.957]], "Si": [[10.269, 5.117, 1.066], [12.975, 10.899, 10.104], [7.794, 2.859, 13.855], [2.051, 1.638, 13.525], [9.14, 13.112, 4.365], [11.411, 8.936, 7.797], [6.182, 4.171, 8.712], [1.393, 2.621, 7.498], [3.968, 13.267, 4.889], [13.593, 0.338, 1.698], [6.503, 1.887, 8.216], [1.962, 13.66, 2.097], [12.753, 1.663, 7.883], [12.94, 6.115, 13.396], [3.231, 7.105, 4.671], [8.988, 11.727, 9.942], [5.61, 8.961, 5.236], [4.733, 9.82, 12.931], [1.665, 5.049, 13.016], [9.69, 2.398, 3.145], [7.632, 0.989, 11.561], [1.735, 11.407, 12.228], [4.694, 5.63, 7.573], [10.719, 10.318, 10.723], [5.916, 6.192, 12.064], [11.564, 1.533, 4.271], [4.569, 1.156, 7.149], [7.949, 9.277, 12.223], [13.8, 7.257, 5.656]]}}, "structure_relaxed_by_dft": {"cubic_cell_side_angstrom": 13.874, "positions_angstrom": {"As": [[2.891, 10.579, 0.34], [0.513, 9.514, 11.696], [7.74, 7.301, 7.497], [8.208, 13.253, 6.661], [2.422, 8.853, 10.197], [6.984, 7.185, 5.158], [9.437, 4.458, 4.336], [5.047, 5.62, 5.199], [6.558, 11.259, 5.036], [1.859, 5.993, 3.11], [11.523, 13.032, 4.41], [2.301, 5.658, 7.939], [5.116, 9.627, 7.538], [5.599, 7.533, 8.645], [3.071, 6.706, 0.097], [2.003, 7.795, 6.745], [13.501, 1.163, 13.234], [8.294, 4.873, 7.891], [13.755, 13.08, 10.134], [5.519, 6.145, 0.537], [7.65, 3.566, 5.854], [8.309, 5.8, 2.482], [3.991, 7.806, 11.935], [8.674, 1.773, 7.367], [10.162, 12.116, 7.782], [0.982, 8.184, 2.346], [3.182, 11.233, 10.22], [2.074, 4.171, 5.934], [12.759, 7.941, 1.016], [5.384, 11.475, 11.372], [8.194, 3.327, 11.472], [5.802, 3.998, 11.06], [7.161, 10.183, 10.194], [13.594, 12.659, 12.582], [10.027, 2.749, 0.849], [11.698, 6.366, 2.599], [3.853, 12.815, 0.752], [0.143, 5.06, 4.622]], "Se": [[6.967, 0.719, 13.722], [6.706, 9.517, 0.326], [4.255, 1.744, 4.851], [11.65, 0.401, 9.558], [2.598, 3.313, 11.915], [13.458, 8.917, 4.223], [10.143, 9.787, 12.966], [9.887, 9.944, 6.639], [4.092, 12.762, 6.875], [7.949, 0.875, 3.345], [2.677, 2.021, 1.651], [13.339, 10.155, 7.957], [10.708, 5.739, 12.823], [11.909, 6.795, 6.856], [3.269, 0.041, 12.412], [1.768, 12.798, 4.033], [6.047, 0.413, 9.922], [0.264, 6.19, 11.467], [0.091, 4.39, 0.602], [0.454, 0.528, 6.784], [9.238, 13.227, 11.645], [13.453, 2.111, 3.116], [13.674, 3.34, 8.955], [8.504, 11.037, 3.663], [3.992, 8.957, 3.682], [11.49, 2.705, 6.223], [7.964, 7.037, 11.574], [10.816, 8.108, 9.867], [3.176, 2.07, 8.691], [5.275, 12.372, 3.19], [11.777, 12.805, 1.973], [9.706, 7.716, 2.907], [5.809, 3.73, 0.841]], "Si": [[10.207, 5.105, 1.119], [13.026, 10.789, 10.152], [7.769, 2.878, 13.811], [1.977, 1.66, 13.349], [9.129, 13.1, 4.459], [11.484, 8.821, 7.807], [6.144, 4.18, 8.674], [1.333, 2.542, 7.465], [3.874, 13.358, 4.681], [13.532, 0.372, 1.602], [6.447, 1.878, 8.169], [1.936, 13.685, 1.957], [12.664, 1.601, 7.881], [12.874, 6.12, 13.397], [3.201, 7.113, 4.762], [9.088, 11.66, 9.943], [5.619, 9.103, 5.335], [4.795, 9.848, 12.962], [1.628, 5.07, 12.926], [9.652, 2.389, 3.16], [7.589, 0.968, 11.52], [1.84, 11.471, 12.24], [4.661, 5.667, 7.554], [10.774, 10.213, 10.782], [5.905, 6.231, 12.009], [11.555, 1.515, 4.237], [4.527, 1.145, 7.045], [7.997, 9.261, 12.29], [13.845, 7.18, 5.669]]}}, "run_times": ["melt and quench on a learned NEP in LAMMPS, and an anneal on PET-MAD-S 1.6, 6 runs (100 atoms): 1,059 to 1,905 s each on 4 vCPUs (AMD EPYC).", "r²SCAN+rVV10 relaxation in VASP, 6 runs (100 atoms): 368 to 755 s each on 16 vCPUs (AMD EPYC, Intel Xeon).", "r²SCAN response to a field in VASP (100 atoms): 1,552 s on 16 vCPUs (AMD EPYC).", "r²SCAN+rVV10 force constants in VASP (100 atoms): 609 s on 16 vCPUs (AMD EPYC).", "r²SCAN+rVV10 elastic constants in VASP, 6 runs (100 atoms): 642 to 1,315 s each on 16 vCPUs (AMD EPYC, Intel Xeon).", "HSE06 levels in VASP, 4 runs (100 atoms): 108 to 162 s each on 16 vCPUs (AMD EPYC, Intel Xeon).", "r²SCAN optical spectrum in VASP, 4 runs (100 atoms): 531 to 1,189 s each on 16 vCPUs (AMD EPYC).", "r²SCAN response to a field in VASP, with no result, 3 runs: 76 to 6,227 s each on 16 vCPUs (AMD EPYC)."]}